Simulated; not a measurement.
{"formula": "CdZnTe2", "space_group": "Cm", "property": "band gap", "method": {"name": "HSE06, without phonons or spin–orbit coupling, but for the values that name the coupling", "program": "dft", "known_error": "In our tests on 150 semiconductors to which it gave 1 to 4 eV, HSE06 missed the measured gap by 0.3 eV on average, and was up to about 1 eV too narrow in ionic ones."}, "notes": ["The change that spin–orbit coupling makes to the gap is from HSE06 made self-consistent with it.", "In our tests on 16 gaps under 4 eV, HSE06 with the coupling was 0.2 eV narrower than measured on average, and it can be 1 eV narrower in an ionic crystal."], "values": {"band_gap_eV": 1.84, "gap_type": "direct", "valence_top_at": "Γ", "conduction_bottom_at": "Γ", "least_direct_gap_eV": 1.84, "band_gap_with_spin_orbit_eV": 1.55, "least_direct_gap_with_spin_orbit_eV": 1.55}, "structure": {"cell": {"a": 16.469, "b": 4.433, "c": 7.714, "beta": 117.39}, "sites": [["Cd", "2a", 0, 0, 0], ["Cd", "2a", 0.2414, 0, 0.9093], ["Zn", "2a", 0.4921, 0, 0.4873], ["Zn", "2a", 0.7496, 0, 0.4172], ["Te", "2a", 0.0501, 0, 0.6985], ["Te", "2a", 0.3097, 0, 0.3185], ["Te", "2a", 0.5676, 0, 0.248], ["Te", "2a", 0.8088, 0, 0.7966]], "relaxed_in": "r²SCAN+rVV10", "starting_structure": "a calculated one from the Alexandria database"}, "ground_state": {"method": "r²SCAN+rVV10", "program": "dft", "energy_above_hull_meV_per_atom": 19, "band_gap_eV": 1.41, "band_gap_with_spin_orbit_eV": 1.16, "magnetic_order": "none"}, "notes_on_the_results": {"notes": ["The remaining notes are on the crystal's structure and ground state.", "Another structure of this formula, one from the Materials Project in space group I-42d, lies 15 meV per atom below the crystal."]}, "run_times": {"this_property": ["HSE06 single point, 2 runs (8 atoms): 10 s (16 k-points) and 19 s (72 k-points) on 16 vCPUs (AMD EPYC).", "HSE06+SOC single point (8 atoms, 16 k-points): 47 s on 16 vCPUs (AMD EPYC).", "Together these used 20 vCPU-minutes."]}}